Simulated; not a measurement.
{"formula": "BaSi7N10", "space_group": "Pc", "property": "point defect", "of": {"defect": "Pr on Ba's site"}, "method": {"name": "HSE06 supercell at one k-point, with the atoms held where r²SCAN left them after a search in PBEsol, and corrected for its size, with the 4f electrons of Pr held in the core, as many as Pr³⁺ has", "program": "VASP 6.6.1, with our DFT code for the band gap and the permittivities, and pydefect 0.10.1 for the correction", "known_error": "This sort of defect wasn't checked systematically, but donors' levels deeper than 0.1 eV were 0.3 eV from measured ones on average, and anion vacancies' 0.5 eV; any level at which the 4f shell of Pr gains or loses an electron is missing, and so is any charge that needs one."}, "notes": ["Charges from +1 to −3 were calculated, in a supercell of 72 atoms whose images lie 9.6 Å apart. There, at one mean-value k-point, away from Γ, VASP relaxed 19 defect structures with PBEsol, and then, with r²SCAN, the best at each charge that the defect held. A relaxation stops, often at its first step in the second functional, once it is predicted to gain under 4 meV more in the first or 8 meV in the second, and that gain is counted. One that runs out of steps may have up to 50 meV left. The size correction (after Kumagai and Oba) uses a static permittivity of 10.6 to 13.8 by axis.", "The 4f electrons of Pr are held in the core, so any band edge, level or trapping that they would bring is left out.", "Only the nearest neighbours are listed, so longer bonds may be left out.", "The remaining notes are on the crystal's structure and ground state.", "The gap in r²SCAN is typically 20 to 30% too narrow, by our tests."], "caution": "Some of these results are doubtful; see the notes after them.", "values": {"host_band_gap_eV": 5.27, "stable_charges": [1, 0, -1, -2, -3], "transition_levels": [{"charges": "+1/0", "above_valence_band_eV": 3.82, "below_conduction_band_eV": 1.45}, {"charges": "0/-1", "above_valence_band_eV": 4.43, "below_conduction_band_eV": 0.85}, {"charges": "-1/-2", "above_valence_band_eV": 4.69, "below_conduction_band_eV": 0.58}, {"charges": "-2/-3", "above_valence_band_eV": 4.69, "below_conduction_band_eV": 0.58}]}, "structure": {"cell": {"a": 6.873, "b": 6.718, "c": 9.626, "beta": 106.22}, "sites": [["Ba", "2a", 0.0003, 0.0947, 0.0009], ["Si", "2a", 0.1103, 0.3759, 0.3648], ["Si", "2a", 0.2932, 0.3655, 0.6798], ["Si", "2a", 0.4202, 0.0269, 0.3442], ["Si", "2a", 0.476, 0.3713, 0.9851], ["Si", "2a", 0.603, 0.0276, 0.6563], ["Si", "2a", 0.6635, 0.3814, 0.2888], ["Si", "2a", 0.8508, 0.3939, 0.5996], ["N", "2a", 0.0718, 0.3885, 0.5407], ["N", "2a", 0.2154, 0.159, 0.3417], ["N", "2a", 0.2559, 0.4156, 0.8487], ["N", "2a", 0.3913, 0.1324, 0.6963], ["N", "2a", 0.4616, 0.4629, 0.1487], ["N", "2a", 0.5137, 0.1171, 0.0003], ["N", "2a", 0.6379, 0.1307, 0.307], ["N", "2a", 0.6744, 0.4996, 0.9486], ["N", "2a", 0.8009, 0.1678, 0.6546], ["N", "2a", 0.881, 0.4223, 0.2352]], "relaxed_in": "r²SCAN", "starting_structure": "a calculated one from the Materials Project"}, "ground_state": {"method": "r²SCAN", "program": "our DFT code", "energy_above_hull_meV_per_atom": 0, "magnetic_order": "none"}, "notes_on_the_results": {"notes": ["VASP then ran HSE06 on five of the defect's structures and on the perfect cell, with the atoms held. Those are the states that were stable in r²SCAN or might become so, and the hybrid hasn't tested any other charge. The valence-band top is the perfect cell's highest level, moved by r²SCAN's step from its k-point to the true top, and the gap of 5.3 eV is HSE06's by our DFT code.", "As the Fermi level rises through the gap, the defect's charge goes from +1 to 0, then −1, then −2, then −3. (+1/0) lies 3.82 eV above the valence-band top and 1.45 eV below the conduction-band bottom. (0/−1) lies 4.43 eV above the valence-band top and 0.85 eV below the conduction-band bottom. (−1/−2) lies 4.69 eV above the valence-band top and 0.58 eV below the conduction-band bottom. (−2/−3) lies 4.69 eV above the valence-band top and 0.58 eV below the conduction-band bottom.", "Counting from the valence-band top, the study from r²SCAN's energies, in the same gap, has (+1/0) at 3.92 eV; (0/−1) at 4.54 eV; (−1/−2) at 4.65 eV; (−2/−3) at 4.81 eV.", "At a charge of +1, it has 7 N at 2.49 to 3.54 Å, where Ba had 12 N at 2.88 to 3.51 Å (of which 5 N are now 3.62 to 3.99 Å away), and lies 0.6 Å off the site. At a charge of 0, with one unpaired electron and 81% of the atoms' spin on one Pr, it has 7 N at 2.58 to 3.34 Å and 1 Si at 3.07 Å, where Ba had 12 N at 2.88 to 3.51 Å (of which 5 N are now 3.59 to 4.07 Å away), and lies 0.6 Å off the site. At a charge of −1, it has 7 N at 2.53 to 3.40 Å and 1 Si at 2.87 Å, where Ba had 12 N at 2.88 to 3.51 Å (of which 5 N are now 3.64 to 4.13 Å away), and lies 0.7 Å off the site. At a charge of −2, with one unpaired electron and 78% of the atoms' spin on one Pr, it has 7 N at 2.40 to 3.66 Å, where Ba had 12 N at 2.88 to 3.51 Å (of which 5 N are now 3.56 to 4.14 Å away), and lies 0.8 Å off the site, and one Si atom has moved 0.7 Å away from the defect's site. At a charge of −3, it has 7 N at 2.45 to 3.65 Å and 1 Si at 2.89 Å, where Ba had 12 N at 2.88 to 3.51 Å (of which 5 N are now 3.59 to 4.16 Å away), and lies 0.8 Å off the site.", "The charge −2 is stable by only 0.01 eV, which is within this method's error, so it may not be stable at all. In the study in r²SCAN, the last electron at a charge of −3 is bound hardly more deeply, if at all, than one that traps itself in the perfect crystal, which gains perhaps 0.46 eV with its self-interaction avoided. So it may belong or pass to the host, and that charge may not be stable. HSE06 often makes so wide a gap too narrow, by a few tenths of an eV or, in the widest, by over 2 eV, so levels may lie further from one edge or both than is given, and one just inside the true gap may be missed."]}, "run_times": {"this_property": ["Our DFT code, r²SCAN single point (36 atoms, 24 k-points): 26 s on 4 vCPUs (AMD EPYC).", "Our DFT code, HSE06 single point with band energies (36 atoms, 12 k-points, bands at 1 k-point): 98 s on 16 vCPUs (AMD EPYC).", "Our DFT code, r²SCAN single point with band energies (36 atoms, 48 k-points, bands at 4 k-points): 15 s on 16 vCPUs (AMD EPYC).", "Our DFT code, r²SCAN DFPT Γ-point phonons, permittivity and Born charges with their ground state (36 atoms, 24 k-points, further k-points of its own for the field's response): 1.8 min on 16 vCPUs (AMD EPYC).", "pydefect, finite-size charge corrections, 24 runs: 2 to 3 s each on 4 vCPUs (AMD EPYC), summing to 65 s.", "Its runs, timed or not, include those on the perfect crystal, and the semilocal search for the defect's structures."]}}